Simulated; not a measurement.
{"formula": "Ca5Ga6O14", "space_group": "Cmc2_1", "property": "point defect", "of": {"defect": "interstitial Ga"}, "method": {"name": "DD-RSH-CAM supercell at one k-point, with the atoms held where r²SCAN left them after a search in PBEsol, and corrected for its size", "program": "VASP 6.6.1, with our DFT code for the band gap and the permittivities, and pydefect 0.10.1 for the correction", "known_error": "This sort of defect wasn't checked systematically, but donors' levels deeper than 0.1 eV were 0.4 eV from measured ones on average, and anion vacancies' 0.2 eV."}, "notes": ["Charges from +3 to +1 were calculated, in a supercell of 100 atoms whose images lie 11.3 Å apart. There, at one mean-value k-point, away from Γ, VASP relaxed eight defect structures with PBEsol, and then, with r²SCAN, the best at each charge that the defect held. A relaxation stops, often at its first step in the second functional, once it is predicted to gain under 4 meV more in the first or 8 meV in the second, and that gain is counted. One that runs out of steps may have up to 50 meV left. The size correction (after Kumagai and Oba) uses a static permittivity of 7.8 to 11.8 by axis.", "Only its likeliest places were calculated, so a lower one may have been missed. Only the nearest neighbours are listed, so longer bonds may be left out.", "In our tests on nine oxides of Zn, Cd or main-group metals, DD-RSH-CAM's gap was always wider than the measured one, by 0.7 eV on average. So this gap may be too wide, and levels may lie nearer one edge or both than is given.", "The remaining notes are on the crystal's structure and ground state.", "The gap in r²SCAN is typically 20 to 30% too narrow, by our tests."], "caution": "Some of these results are doubtful; see the notes after them.", "structure": {"cell": {"a": 11.49, "b": 11.269, "c": 10.473}, "sites": [["Ca", "4a", 0, 0.0268, 0], ["Ca", "8b", 0.1427, 0.316, 0.0452], ["Ca", "8b", 0.1586, 0.3999, 0.4974], ["Ga", "4a", 0, 0.1997, 0.3049], ["Ga", "4a", 0, 0.4997, 0.2799], ["Ga", "8b", 0.1437, 0.1453, 0.7371], ["Ga", "8b", 0.244, 0.097, 0.2687], ["O", "4a", 0, 0.1129, 0.6723], ["O", "4a", 0, 0.2005, 0.1314], ["O", "4a", 0, 0.3534, 0.3672], ["O", "4a", 0, 0.4884, 0.1082], ["O", "8b", 0.1253, 0.1245, 0.3794], ["O", "8b", 0.1263, 0.4342, 0.8665], ["O", "8b", 0.1608, 0.1494, 0.9096], ["O", "8b", 0.2138, 0.2781, 0.6626], ["O", "8b", 0.2346, 0.028, 0.654]], "relaxed_in": "r²SCAN", "starting_structure": "a calculated one from the Materials Project"}, "values": {"host_band_gap_eV": 6.8, "stable_charges": null, "transition_levels": [{"charges": "+3/+1", "above_valence_band_eV": 4.64, "below_conduction_band_eV": 2.16}, {"charges": "+1/0", "above_valence_band_eV": null, "below_conduction_band_eV": null}]}, "ground_state": {"method": "r²SCAN", "program": "our DFT code", "energy_above_hull_meV_per_atom": 2, "magnetic_order": "none"}, "notes_on_the_results": {"notes": ["VASP then ran DD-RSH-CAM on three of the defect's structures and on the perfect cell, with the atoms held. Those are the states that were stable in r²SCAN or might become so, and the hybrid hasn't tested any other charge. The valence-band top is the perfect cell's highest level, moved by r²SCAN's step from its k-point to the true top, and the gap of 6.8 eV is DD-RSH-CAM's by our DFT code. DD-RSH-CAM's share of exact exchange falls from 100% at short range to 31% at long range, which is the inverse of the crystal's electronic permittivity, and is half way between at 0.3 Å.", "The study in r²SCAN has these doubts. No charge more negative than +1 was calculated. The defect may rearrange again to take more carriers, so which of those are stable isn't known. The hybrid ran only on its structures, so a level beside a charge of 0 isn't settled here either.", "As the Fermi level rises through the gap, the defect's charge seems to go from +3 to +1, then 0. (+3/+1) lies 4.64 eV above the valence-band top and 2.16 eV below the conduction-band bottom. It takes more than one electron at once (negative U), and there the charge +2 lies 0.33 eV higher. (+1/0) is shallow: no supercell had that charge, and a hydrogen-like model with a calculated band mass of 0.39 free-electron masses binds it by roughly 0.05 eV. No negative state was found to be stable in the gap.", "Counting from the valence-band top, the study from r²SCAN's energies, in HSE06's gap of 4.9 eV, has (+3/+1) at 2.88 eV; (+1/0) shallow, about 0.05 eV from the conduction-band bottom by a hydrogen-like model. That puts (+3/+1) 2.03 eV below HSE06's conduction-band bottom. Not all of that study's levels are settled.", "At a charge of +3, it has 4 O at 1.81 to 1.87 Å, and 2 Ga atoms have moved 1.0 to 1.2 Å away from it. At a charge of +1, it has 1 O at 1.95 Å.", "At a charge of +3, DD-RSH-CAM leaves a force of 0.8 eV/Å, net of any in the perfect cell, on an atom, so that state might gain up to some tenths of an eV by relaxing.", "No run was made at a charge of 0, so a deeper state there isn't ruled out. No run was made at a negative charge, since the search stops where PBEsol shows no level of the defect's own for more electrons, so such a state isn't ruled out. No search was made for a distortion that traps its electron on the host's atoms, and one so light is taken to stay free."]}, "run_times": {"this_property": ["Our DFT code, r²SCAN DFPT permittivity and Born charges with their ground state (50 atoms, 16 k-points, further k-points of its own for the field's response): 72 s on 16 vCPUs (AMD EPYC).", "Our DFT code, RPA@r²SCAN dielectric matrix at one q-point with its ground state (50 atoms, 1 k-point, 2,828 empty bands, 100 eV screening cutoff): 4.1 min on 16 vCPUs (Intel Xeon).", "Our DFT code, DD-RSH-CAM single point (50 atoms, 8 k-points): 7.6 min on 16 vCPUs (AMD EPYC).", "Our DFT code, DD-RSH-CAM's screened stand-in single point with band energies (50 atoms, 8 k-points, bands at 1 k-point): 7.3 min on 16 vCPUs (AMD EPYC).", "Our DFT code, r²SCAN single point (50 atoms, 16 k-points): 30 s on 4 vCPUs (AMD EPYC).", "Our DFT code, HSE06 single point with band energies (50 atoms, 8 k-points, bands at 1 k-point): 5.7 min on 16 vCPUs (AMD EPYC).", "Our DFT code, r²SCAN single point with band energies (50 atoms, 32 k-points, bands at 4 k-points): 14 s on 16 vCPUs (AMD EPYC).", "Our DFT code, r²SCAN DFPT Γ-point phonons, permittivity and Born charges with their ground state (50 atoms, 16 k-points, further k-points of its own for the field's response): 5.0 min on 16 vCPUs (AMD EPYC).", "pydefect, finite-size charge corrections, 14 runs: 2 to 3 s each on 4 vCPUs, summing to 30 s.", "Its runs, timed or not, include those on the perfect crystal, and the semilocal search for the defect's structures."]}}